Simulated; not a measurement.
{"formula": "SrPdSnSb", "space_group": "Cmcm", "property": "Mössbauer parameters", "of": {"nucleus": "121Sb"}, "method": {"name": "r²SCAN+rVV10", "program": "dft", "known_error": "In our tests its isomer shifts missed 16 measured ones by 0.5 mm/s on average, and its quadrupole couplings missed 83 measured ones of various elements, three of them Sb's, by 10% in the median."}, "notes": ["The parameters are for atoms at rest. Velocities are for the γ ray of 37.13 keV. The coupling is eQVzz, for the ground level's tabulated quadrupole moment Q of −543 mb (Stone, IAEA, INDC(NDS)-0833, 2021).", "The isomer shift is against InSb, from the density at the nucleus by a straight line that is fitted to the measured shifts of 16 sites. In our tests that line put InSb itself at +0.47 mm/s, and not at zero. How well it ranks similar crystals hasn't been tested.", "Spin–orbit coupling is left out, which can move the gradients at and beside Sn and Sb. In our tests it moved some heavy elements' by next to nothing, and Bi's in Bi₂Se₃ by over half.", "Where the asymmetry is near 1, the signs and Vzz's axis say little."], "values": {"sites": {"Sb": {"isomer_shift_mm_per_s": -0.48, "quadrupole_coupling_mm_per_s": -11.91, "Vzz_1e21_V_per_m2": 27.2, "asymmetry": 0.84, "Vzz_axis": "along c"}}}, "structure": {"cell": {"a": 4.568, "b": 19.273, "c": 4.737}, "sites": [["Sr", "4c", 0, 0.1056, 0.25], ["Pd", "4c", 0, 0.3221, 0.25], ["Sn", "4c", 0, 0.7475, 0.25], ["Sb", "4c", 0, 0.4573, 0.25]], "relaxed_in": "r²SCAN+rVV10", "starting_structure": "a calculated one, made by putting other elements into a structure from the Materials Project or the Crystallography Open Database and relaxing it with the learned potential PET-OMat"}, "ground_state": {"method": "r²SCAN+rVV10", "program": "dft", "energy_above_hull_meV_per_atom": 58, "magnetic_order": "none"}, "notes_on_the_results": {"notes": ["By Löwdin's projections, Sb's valence shell holds 1.57 s and 3.48 p electrons, of which the p orbital along the axis of Vzz holds 0.96 electrons, and the two across it 1.26 each on average. These counts move charge from anions to cations, so they compare only between sites with like neighbours, and to about 0.03 electron. In our tests such counts followed large changes of a gradient, but not always those of about 10%. In a few test crystals an s electron was worth about −19 mm/s of shift, and a p electron +1."]}, "run_times": {"this_property": ["r²SCAN+rVV10 single point with electric field gradients, 2 runs (8 atoms): 15 s (1,080 k-points) and 26 s (1,944 k-points) on 16 vCPUs (AMD EPYC).", "r²SCAN+rVV10 single point (8 atoms, 540 k-points): 14 s on 16 vCPUs (AMD EPYC).", "Together these used 15 vCPU-minutes."]}}